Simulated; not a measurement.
{"formula": "C15H19NO2", "space_group": "P-1", "property": "band gap", "method": {"name": "HSE06, without phonons or spin–orbit coupling, but for the values that name the coupling", "program": "dft", "known_error": "In our tests on crystals of molecules or rare-gas atoms, HSE06's gap was 2 to 4.6 eV narrower than our G₀W₀'s and 3.8 narrower than one measured band gap, though 0.3 above one edge of absorption."}, "notes": ["Coordinates of k are in the reciprocal axes of the conventional cell."], "structure": {"cell": {"a": 7.972, "b": 8.529, "c": 9.379, "alpha": 99.74, "beta": 98.19, "gamma": 110.06}, "sites": [["C", "2i", -0.0049, 0.3088, 0.1616], ["C", "2i", 0.066, 0.2547, 0.2959], ["C", "2i", 0.1126, 0.3161, 0.0717], ["C", "2i", 0.1542, 0.1355, 0.2245], ["C", "2i", 0.2167, 0.5778, 0.4364], ["C", "2i", 0.2428, 0.4093, 0.3877], ["C", "2i", 0.2548, 0.1841, 0.7262], ["C", "2i", 0.2625, 0.267, 0.1444], ["C", "2i", 0.2864, 0.7537, 0.1981], ["C", "2i", 0.3469, 0.3767, 0.7552], ["C", "2i", 0.3796, 0.4131, 0.2837], ["C", "2i", 0.3894, 0.1103, 0.6691], ["C", "2i", 0.3981, 0.8763, 0.1153], ["C", "2i", 0.4307, 0.7312, 0.3122], ["C", "2i", 0.4422, -0.0036, 0.7622], ["H", "2i", 0.0322, 0.7962, 0.6374], ["H", "2i", 0.0556, 0.019, 0.1469], ["H", "2i", 0.1136, 0.3642, 0.9717], ["H", "2i", 0.1182, 0.6485, 0.8491], ["H", "2i", 0.1047, 0.586, 0.3592], ["H", "2i", 0.124, 0.1438, 0.6479], ["H", "2i", 0.1862, 0.5887, 0.5467], ["H", "2i", 0.1902, 0.6325, 0.1267], ["H", "2i", 0.2093, 0.8148, 0.2594], ["H", "2i", 0.2414, 0.1029, 0.3058], ["H", "2i", 0.2229, 0.1487, 0.8286], ["H", "2i", 0.2945, 0.3735, 0.4864], ["H", "2i", 0.3467, 0.2289, 0.0748], ["H", "2i", 0.3276, 0.9189, 0.8032], ["H", "2i", 0.3183, 0.9364, 0.0567], ["H", "2i", 0.3407, 0.0461, 0.5516], ["H", "2i", 0.4456, 0.8056, 0.0318], ["H", "2i", 0.4854, 0.3729, 0.3341], ["H", "2i", 0.4874, 0.9079, 0.6945], ["O", "2i", 0.2755, 0.4813, 0.7844], ["O", "2i", 0.3811, 0.7234, 0.4503], ["N", "2i", 0.4774, 0.5822, 0.2608]], "relaxed_in": "r²SCAN+rVV10", "starting_structure": "a measured one from the Crystallography Open Database"}, "values": {"band_gap_eV": 5.74, "gap_type": "direct", "valence_top_at": "zone-boundary point k = (0.5, 0, −0.5)", "conduction_bottom_at": "zone-boundary point k = (0.5, 0, −0.5)", "least_direct_gap_eV": 5.74, "band_gap_with_spin_orbit_eV": 5.74}, "ground_state": {"method": "r²SCAN+rVV10", "program": "dft", "energy_above_hull_meV_per_atom": 165, "band_gap_eV": 4.75, "magnetic_order": "none"}, "notes_on_the_results": {"notes": ["The valence bands are as high at Γ, to within 0.01 eV.", "Spin–orbit coupling doesn't change the gap in r²SCAN on this structure, and so is taken not to change HSE06's.", "The remaining notes are on the crystal's structure and ground state.", "Its volume ends 8% smaller than in the measured structure from which it began. The calculation leaves out thermal and zero-point expansion."]}, "run_times": {"this_property": ["HSE06 single point with band energies (74 atoms, 12 k-points, bands at 7 k-points): 49 s on 16 vCPUs (Intel Xeon).", "r²SCAN single point, 2 runs (74 atoms): 5 s (18 k-points) and 30 s (80 k-points) on 16 vCPUs.", "r²SCAN single point with band energies, 3 runs (74 atoms, 18 k-points): from 18 s (bands at 107 k-points) to 30 s (bands at 38 k-points) on 16 vCPUs, summing to 68 s.", "r²SCAN+SOC single point with band energies (74 atoms, 18 k-points, with a search for the band edges over many further k-points): 1.7 min on 16 vCPUs (Intel Xeon).", "Together these used 68 vCPU-minutes.", "Of these, the runs added for a study of the band edges with spin–orbit coupling (methods run: r²SCAN, r²SCAN+SOC) used 55 vCPU-minutes.", "A calculation may also rest on runs that weren't added for it."]}}